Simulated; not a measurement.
{"formula": "Cs3Pb2Br7", "space_group": "I4/mmm", "property": "orbital make-up of the electronic states", "method": {"name": "r²SCAN+rVV10, with Löwdin's projections of the states", "program": "our DFT code", "known_error": "In our tests on 61 crystals, our DFT code and VASP agreed within 0.05 eV on a centre and 1 point on a share nine times in ten, but another choice of orbitals often changes a share by 10 to 60% of itself, and typically moves a centre by 0.1 eV, or by 0.3 for an early metal's d and 0.7 for a metal's p."}, "notes": ["Our DFT code projects the states on free atoms' orbitals, made orthogonal by Löwdin's method, and our own script averages over energy, so counts and shares are approximate.", "A shell's centre is the mean energy of the middle 80% of its filled states, over all its element's atoms, and its marks are the means around their 10% and 90% points. Its count includes its share of the bonds, so a formally empty shell has one too.", "Energies are from the valence-band top, and states are counted down to −17 eV. A shell may have gaps between its marks, so its centre is a mean and needn't be a level. Weight in a distant band can pull a mark far out, and the centre too.", "The shares of the highest filled and the lowest empty state are means over any states that are degenerate with them. Those within 0.3 eV can differ, since a flatter band nearby can outweigh that state.", "The rest of the states lies in shells that aren't named, such as most elements' outer s, or in no orbital, as between the atoms. Most metals' empty p shells aren't projected on, so their neighbours' counts and shares take in part of that weight.", "The empty d shell of Cs isn't projected on, so the other atoms' shares take in part of that weight.", "These states are calculated without spin–orbit coupling, which would split Br 4p, Cs 5p and Pb 6p.", "The remaining notes are on the crystal's structure and ground state.", "Without spin–orbit coupling, the gap in r²SCAN+rVV10 of a halide of Tl or Pb is typically about 10% too narrow.", "With spin–orbit coupling a gap in r²SCAN+rVV10 is usually too narrow, so it needn't be nearer the real one than the gap without."], "structure": {"cell": {"a": 5.862, "c": 29.449}, "sites": [["Cs", "2a", 0, 0, 0], ["Cs", "4e", 0, 0, 0.1788], ["Pb", "4e", 0, 0, 0.3983], ["Br", "2b", 0, 0, 0.5], ["Br", "4e", 0, 0, 0.2985], ["Br", "8g", 0, 0.5, 0.0954]], "relaxed_in": "r²SCAN+rVV10", "starting_structure": "a calculated one from the Alexandria database"}, "values": {"filled_shells": {"Cs 5p": {"electrons_per_atom": 6.0, "centre_eV": -8.04, "lower_mark_eV": -8.1, "upper_mark_eV": -8.0}, "Pb 6s": {"electrons_per_atom": 1.9, "centre_eV": -6.93, "lower_mark_eV": -9.2, "upper_mark_eV": -1.0}, "Pb 6p": {"electrons_per_atom": 1.5, "centre_eV": null, "lower_mark_eV": null, "upper_mark_eV": -2.2}, "Br 4p": {"electrons_per_atom": 5.6, "centre_eV": -2.22, "lower_mark_eV": -3.6, "upper_mark_eV": -1.4}}, "shares_within_0.3_eV_of_the_valence_band_top_percent": {"Br 4p": 66, "Pb 6s": 28, "Pb 6p": 4, "the rest": 2}, "shares_within_0.3_eV_of_the_conduction_band_bottom_percent": {"Pb 6p": 82, "Br 4p": 4, "the rest": 14}, "shares_of_the_highest_filled_state_percent": {"Br 4p": 68, "Pb 6s": 30, "Pb 6p": 1, "the rest": 1}, "shares_of_the_lowest_empty_state_percent": {"Pb 6p": 83, "Br 4p": 2, "the rest": 15}}, "ground_state": {"method": "r²SCAN+rVV10", "program": "our DFT code", "energy_above_hull_meV_per_atom": 31, "magnetic_order": "none"}, "notes_on_the_results": {"notes": ["Part of Pb 6p lies far down, among the s bands, which pull its lower mark down to −14.6 eV, and can pull its centre too, which comes out at −4.90 eV, so neither is given as a value.", "The highest energy at which Cs 5p holds most of the states is −7.92 eV, with no empty range between that and the next filled states."]}, "run_times": {"this_property": ["Our DFT code, r²SCAN+rVV10 single point with density of states (12 atoms, 5×5×5 k-mesh, 10×10×10 k-mesh for the density of states): 41 s on 16 vCPUs (Intel Xeon)."]}}